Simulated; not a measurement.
{"formula": "Na3Rh3PuS8", "space_group": "R-3m", "property": "relaxed structure and formation energy", "method": {"name": "r²SCAN", "program": "dft", "known_error": "On compounds of Pa to Cm in our tests, with or without rVV10, it missed over 50 measured formation enthalpies by 0.07 to 0.08 eV per atom and 147 volumes by 2.2% on average."}, "notes": ["A learned potential took the relaxation's first steps, and DFT finished it. No distortion of lower symmetry was looked for, except any that an order of spins or orbitals brings, so the crystal may be unstable against one.", "The values with spin–orbit coupling rest on a further run, with no atom moved and the spins started along c. All the others leave it out. With Pa to Cm we haven't tested the coupling's effect on the formation energy against measurement, and it can differ much between functionals and between programs.", "The hull is built from a list of measured and predicted phases of these elements, in the same method. Most of those were relaxed by a learned potential and then loosely by DFT, which in a few left the potential's cell as it was.", "In our tests the cohesive energies of 22 transition metals missed by 0.4 eV per atom on average, and a compound carries its elements' errors in proportion.", "In our tests the cohesive energies of Th to Cm missed by up to 1 eV per atom.", "The density takes Pu's mass number as 244.", "A label such as S1 counts that element's sites, in the structure's order.", "The formation energy is relative to bcc Na, fcc Rh, distorted δ-Pu (not its usual form, antiferromagnetic in r²SCAN, unlike the real metal) and orthorhombic S₈.", "Our list of phases has no other structure of this formula, so none was compared.", "A partly filled 5f shell has several states in r²SCAN, and a calculation can end in one that is up to 0.1 eV per atom above the lowest, with another gap and another ranking of the magnetic orders.", "The moments on plutonium are the spins alone, without the orbital moment, which opposes the spin and is usually as large or larger. The real moments on plutonium, and their order, may be quite different, or they may vanish. With five 5f electrons plutonium's real moment is about 1 μB at most, and with six it is zero, so a larger spin here doesn't mean a larger real moment.", "Plutonium has no stable isotope, so this crystal is radioactive.", "r²SCAN can choose the wrong magnetic order, or give one to a crystal that really has none."], "caution": "Some of these results are doubtful; see the notes after them.", "structure": {"cell": {"a": 7.136, "c": 19.771}, "sites": [["Na", "9d", 0.5, 0, 0.5], ["Rh", "9e", 0.5, 0, 0], ["Pu", "3a", 0, 0, 0], ["S", "6c", 0, 0, 0.2719], ["S", "18h", 0.1511, 0.8489, 0.5952]], "relaxed_in": "r²SCAN", "before_relaxation": {"source": "a calculated one from the Alexandria database", "space_group": "R-3m", "cell": {"a": 7.186, "c": 19.849}, "sites": [["Na", "9d", 0.5, 0, 0.5], ["Rh", "9e", 0.5, 0, 0], ["Pu", "3a", 0, 0, 0], ["S", "6c", 0, 0, 0.2722], ["S", "18h", 0.152, 0.848, 0.5964]]}}, "values": {"formation_energy_eV_per_atom": -1.081, "energy_above_hull_meV_per_atom": 56, "cohesive_energy_eV_per_atom": 4.18, "band_gap_eV": 0.63, "gap_is_direct": false, "least_direct_gap_eV": 0.69, "density_g_per_cm3": 5.02, "volume_Å3_per_atom": 19.38, "magnetic_order": "antiferromagnetic", "kind_of_order_is_decided_in_this_method": true, "net_moment_μB_per_formula_unit": 0.0, "formation_energy_with_spin_orbit_eV_per_atom": -1.089, "band_gap_with_spin_orbit_eV": 0.59, "dimensions_of_bonding": 3, "is_polar": false, "nearest_neighbours_Å": {"Rh–S": 2.39, "Pu–S": 2.66, "Na–S": 2.87}, "neighbours": {"Na": "6 S (4 at 2.87 and 2 at 2.93 Å) [NaS₆ octahedron, angles 76 to 104°]", "Rh": "6 S (2 at 2.39 and 4 at 2.43 Å) [RhS₆ octahedron, angles 84 to 96°]", "Pu": "6 S at 2.66 Å [PuS₆ octahedron, angles 86 to 94°]", "S1": "3 Rh at 2.39 Å and 3 Na at 2.93 Å", "S2": "2 Rh at 2.43 Å, 1 Pu at 2.66 Å and 2 Na at 2.87 Å"}, "shortest_distances_of_other_pairs_Å": {"Na–Na": 3.57, "Rh–Rh": 3.57, "Rh–Pu": 3.57, "Na–Rh": 3.89, "Na–Pu": 3.89}, "lowest_mixture_of_other_formulas": [{"formula": "Na2PuS3", "space_group": "C2/m", "share_of_atoms": 0.4, "formation_energy_eV_per_atom": -1.695, "structure_is_by_analogy": true}, {"formula": "Rh2S3", "space_group": "Pbcn", "share_of_atoms": 0.333, "formation_energy_eV_per_atom": -0.626, "structure_is_from": "the Materials Project"}, {"formula": "NaRhS2", "space_group": "P-3m1", "share_of_atoms": 0.267, "formation_energy_eV_per_atom": -0.941, "structure_is_from": "Alexandria"}], "energy_above_that_mixture_meV_per_atom": 56}, "notes_on_the_results": {"notes": ["Through its 6 S, Na shares edges with 4 Na, 4 Rh and 2 Pu, and corners with 6 Rh. Through its 6 S, Rh shares edges with 4 Na, 4 Rh and 2 Pu, and corners with 6 Na. Through its 6 S, Pu shares edges with 6 Na and 6 Rh.", "Its gap is called direct or indirect in the zone of the magnetic cell, which is twice as large as the crystal's primitive cell and folds its bands. r²SCAN puts the filled 5f levels of plutonium too high and the empty ones too low, so the real gap may be much wider than r²SCAN's.", "Spin–orbit coupling changes the gap by at most a third, and on average narrows the direct gaps by under a third of the least one, so the bands are taken not to be inverted by it. Its band edges weren't searched for again with spin–orbit coupling, so its gap with that may be too wide."]}, "run_times": {"relaxation_and_ground_state": ["The learned potential PET-OMat, first guess at the structure, which DFT may not use (15 atoms): 20 s on 4 vCPUs (AMD EPYC).", "r²SCAN single point, 4 runs (spin-polarised): from 41 s (15 atoms, 50 k-points, light settings) to 56 s (30 atoms, 25 k-points, light settings) on 4 vCPUs (Intel Xeon), summing to 3.2 min.", "r²SCAN single point, 6 runs (spin-polarised): from 24 s (30 atoms, 32 k-points, light settings) to 3.6 min (30 atoms, 72 k-points) on 16 vCPUs, summing to 7.8 min.", "r²SCAN relaxation, 2 runs (spin-polarised): 69 s (15 atoms, 4×4×4 k-mesh, 5 steps) and 4.9 min (30 atoms, 100 k-points, 6 steps) on 16 vCPUs (Intel Xeon).", "r²SCAN single point with band energies, 3 runs (30 atoms, spin-polarised): from 53 s (24 k-points, bands at 12 k-points) to 2.6 min (72 k-points, bands at 97 k-points) on 16 vCPUs (Intel Xeon), summing to 5.5 min.", "r²SCAN+SOC single point with band energies (30 atoms, 24 k-points, bands at 12 k-points): 47 min on 16 vCPUs (Intel Xeon).", "Together these used 18 vCPU-hours."]}}